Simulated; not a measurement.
{"material": "amorphous Al₃₈Si₂₈Sr₂₀Hf₁₄ oxynitride with 22% N", "family": "amorphous high-κ oxides", "design": {"base": "Al", "second": "Hf", "second_percent": 14, "third": "Sr", "third_percent": 20, "fourth": "Si", "fourth_percent": 28, "nitrogen": 22}, "nominal_atomic_percent": {"Al": 15.51, "Hf": 5.71, "N": 13.02, "O": 46.17, "Si": 11.43, "Sr": 8.16}, "method": "One cell of this glass, which learned potentials quenched from the melt and DFT then relaxed. One cell's values scatter about the glass's. Springs kept the hot anions from pairing. So fast a quench leaves more disorder than a real glass has, and the composition may really crystallise or unmix. VASP then calculated the cells in r²SCAN+rVV10 at one k-point, without spin. A cell counts as relaxed if no force is over 0.15 eV/Å. A learned potential proposes how the ions follow a strain or a field, and directions in which it slides are pinned. That can leave one cell's modulus a fifth too high. The moduli are Voigt's averages, an upper bound. Neighbours are counted within 1.32 times the cation's usual distance to its three nearest anions, and their means are over the cations. The mean bond length averages each kind of bond's median. The formation energy is from the elements' crystals and molecules, whose runs had their own cutoff and k-meshes, with no correction. The electrons' responses are plain r²SCAN's. The spectrum is of independent electrons on a finer mesh, with the empty bands raised by HSE06's shift. Tauc's line is fitted where α is 30,000 to 200,000 per cm, and no gap is given where it ends well below the cells' lowest transitions. The index is at 633 nm, from ε∞ in a finite field, with that spectrum's dispersion.", "check_against_measurements": {"summary": "Against measurements on dense films and bulk glasses of oxides and oxynitrides, this method's mean error, and its root-mean-square error in a change, were: density 1% low and 5% (45 cases); Young's modulus 18% low and 21% (29 cases); index 1% high and 3% (34 cases); dielectric constant κ 3% low and 37% (76 cases); Tauc gap 13% low and 23% (31 cases, and 1 with no value). Over amorphous materials of all sorts, they were 1% high and 2% for 50 bond lengths, and 1% high and 13% for 53 coordination numbers. No formation energy or thermal conductivity was compared.", "properties": {"density": {"bar": "met", "least_change_taken_as_resolved": "12%"}, "Young's modulus": {"bar": "missed, with an error in a change of 21% (23% among films), against a bar of 11% and 64% for predicting no change", "least_change_taken_as_resolved": "26%"}, "refractive index": {"bar": "missed, with an error in a change of 4.1% among films, against a bar of 3.5% and 19% for predicting no change", "least_change_taken_as_resolved": "7%"}, "dielectric constant κ": {"bar": "missed, with an error in a change of 37% (45% among films), against a bar of 15% and 90% for predicting no change", "least_change_taken_as_resolved": "57%"}, "Tauc gap": {"bar": "missed, with an error in a change of 23%, against a bar of 9% and 39% for predicting no change", "least_change_taken_as_resolved": "26%"}, "mean bond length": {"bar": "missed, with an error in a change of 2.7% among films, against a bar of 2% and 22% for predicting no change", "least_change_taken_as_resolved": "4%"}, "mean coordination number": {"bar": "missed, with an error in a change of 13% (15% among films), against a bar of 10% and 69% for predicting no change", "least_change_taken_as_resolved": "17%"}}}, "atoms_in_the_cell": {"Al": 15, "Hf": 6, "N": 13, "O": 45, "Si": 11, "Sr": 8}, "density_g_per_cm3": 4.397, "youngs_modulus_gpa": 115.323, "mean_coordination": 4.925, "mean_bond_length_angstrom": 2.056, "formation_energy_ev_per_atom": -2.814, "bulk_modulus_gpa": 89.61, "shear_modulus_gpa": 44.855, "failures": [], "structure_from_the_learned_potential": {"cubic_cell_side_angstrom": 10.88, "positions_angstrom": {"Al": [[1.044, 7.086, 9.154], [1.454, 1.931, 7.962], [9.391, 6.461, 7.295], [8.134, 1.516, 1.079], [6.928, 0.583, 7.886], [5.674, 10.863, 10.255], [6.084, 0.222, 5.17], [2.839, 4.505, 9.216], [4.621, 2.129, 7.659], [7.237, 9.121, 2.995], [8.919, 0.899, 3.977], [8.562, 9.424, 5.552], [6.331, 3.25, 5.497], [0.224, 1.137, 1.607], [9.938, 0.641, 7.688]], "Hf": [[6.839, 6.438, 5.062], [4.829, 0.264, 2.129], [8.017, 9.456, 10.694], [0.777, 4.178, 3.33], [4.137, 8.374, 5.027], [6.922, 8.218, 7.604]], "N": [[10.338, 0.173, 3.002], [5.542, 1.51, 9.203], [6.601, 9.696, 9.147], [6.057, 6.373, 8.886], [2.678, 4.342, 0.174], [1.241, 5.848, 2.18], [5.643, 7.624, 6.192], [7.006, 0.074, 0.788], [6.046, 1.69, 6.496], [7.658, 10.431, 4.245], [0.665, 0.39, 8.566], [8.948, 2.545, 5.064], [8.331, 7.503, 6.196]], "O": [[6.352, 4.813, 6.499], [8.509, 7.144, 8.764], [1.557, 3.566, 8.539], [0.952, 10.864, 0.414], [4.33, 10.103, 0.134], [4.741, 3.497, 4.804], [9.579, 4.434, 3.002], [7.286, 7.33, 3.34], [4.824, 6.127, 4.157], [0.14, 6.976, 7.66], [8.139, 2.127, 2.766], [9.782, 8.777, 4.379], [3.002, 1.712, 7.158], [2.622, 4.489, 4.17], [9.8, 1.743, 0.601], [8.339, 5.277, 10.584], [2.55, 6.192, 8.721], [7.13, 10.077, 6.672], [2.863, 8.028, 6.43], [4.539, 10.229, 5.442], [4.161, 2.045, 1.254], [2.752, 7.892, 3.459], [9.758, 10.435, 6.373], [0.684, 6.669, 4.64], [8.783, 9.006, 1.921], [5.488, 9.182, 2.731], [0.613, 6.198, 10.592], [8.475, 1.159, 8.453], [7.273, 7.562, 0.192], [6.857, 3.783, 8.723], [1.044, 2.479, 2.462], [10.631, 2.255, 7.161], [4.356, 4.074, 8.097], [4.455, 4.501, 2.238], [9.429, 4.67, 7.001], [3.103, 7.02, 0.484], [0.427, 3.872, 5.317], [1.424, 8.8, 9.578], [5.503, 1.161, 3.742], [7.19, 4.308, 4.193], [0.381, 8.335, 2.424], [3.096, 10.826, 2.854], [9.849, 9.659, 9.992], [5.194, 3.928, 10.681], [7.449, 2.716, 0.07]], "Si": [[6.234, 2.899, 9.963], [1.971, 5.845, 0.638], [4.025, 3.591, 0.913], [1.315, 7.161, 3.267], [10.078, 9.404, 2.934], [5.857, 4.9, 8.059], [10.007, 3.381, 6.134], [0.511, 10.209, 9.855], [4.186, 4.657, 3.849], [8.483, 3.461, 3.679], [7.499, 6.423, 9.878]], "Sr": [[9.43, 6.461, 1.562], [1.972, 5.567, 6.372], [5.237, 6.932, 1.728], [3.154, 1.486, 4.629], [0.688, 8.87, 6.079], [2.425, 9.231, 1.283], [9.483, 3.33, 9.596], [3.913, 8.217, 9.0]]}}, "structure_relaxed_by_dft": {"cubic_cell_side_angstrom": 10.856, "positions_angstrom": {"Al": [[1.041, 7.067, 9.136], [1.45, 1.939, 7.935], [9.372, 6.433, 7.273], [8.112, 1.522, 1.068], [6.907, 0.57, 7.891], [5.647, 10.853, 10.235], [6.073, 0.222, 5.179], [2.841, 4.498, 9.193], [4.613, 2.134, 7.635], [7.227, 9.078, 2.996], [8.886, 0.9, 3.958], [8.546, 9.399, 5.548], [6.321, 3.242, 5.491], [0.233, 1.142, 1.604], [9.923, 0.623, 7.708]], "Hf": [[6.847, 6.408, 5.041], [4.851, 0.263, 2.132], [7.991, 9.455, 10.668], [0.773, 4.166, 3.324], [4.124, 8.35, 5.008], [6.912, 8.2, 7.577]], "N": [[10.317, 0.192, 3.001], [5.519, 1.521, 9.186], [6.577, 9.706, 9.115], [6.039, 6.373, 8.865], [2.663, 4.317, 0.176], [1.225, 5.832, 2.175], [5.648, 7.605, 6.162], [6.967, 0.085, 0.794], [6.046, 1.691, 6.492], [7.638, 10.405, 4.233], [0.671, 0.423, 8.595], [8.921, 2.536, 5.043], [8.325, 7.482, 6.166]], "O": [[6.353, 4.816, 6.479], [8.501, 7.111, 8.74], [1.555, 3.585, 8.48], [0.949, 10.817, 0.444], [4.322, 10.08, 0.157], [4.734, 3.516, 4.806], [9.562, 4.421, 2.991], [7.302, 7.288, 3.305], [4.817, 6.148, 4.137], [0.145, 6.938, 7.639], [8.11, 2.125, 2.75], [9.753, 8.765, 4.36], [2.999, 1.699, 7.133], [2.614, 4.5, 4.158], [9.781, 1.741, 0.598], [8.306, 5.27, 10.587], [2.554, 6.184, 8.71], [7.111, 10.062, 6.648], [2.865, 8.001, 6.436], [4.526, 10.208, 5.435], [4.188, 2.039, 1.25], [2.707, 7.879, 3.486], [9.749, 10.357, 6.422], [0.64, 6.624, 4.631], [8.757, 9.011, 1.9], [5.478, 9.137, 2.734], [0.595, 6.166, 10.56], [8.456, 1.163, 8.449], [7.254, 7.565, 0.178], [6.852, 3.786, 8.702], [1.072, 2.48, 2.443], [10.608, 2.222, 7.132], [4.35, 4.072, 8.07], [4.454, 4.497, 2.236], [9.406, 4.646, 6.979], [3.095, 6.991, 0.492], [0.438, 3.832, 5.301], [1.414, 8.778, 9.567], [5.501, 1.174, 3.75], [7.169, 4.308, 4.174], [0.366, 8.314, 2.406], [3.109, 10.796, 2.862], [9.821, 9.642, 9.958], [5.183, 3.946, 10.656], [7.431, 2.722, 0.069]], "Si": [[6.216, 2.904, 9.939], [1.955, 5.818, 0.637], [4.017, 3.588, 0.911], [1.281, 7.137, 3.264], [10.054, 9.399, 2.919], [5.849, 4.9, 8.04], [9.986, 3.353, 6.116], [0.517, 10.19, 9.848], [4.181, 4.673, 3.843], [8.457, 3.453, 3.662], [7.479, 6.41, 9.852]], "Sr": [[9.396, 6.46, 1.564], [1.966, 5.525, 6.369], [5.247, 6.896, 1.681], [3.147, 1.523, 4.593], [0.675, 8.791, 6.063], [2.436, 9.196, 1.3], [9.459, 3.331, 9.57], [3.895, 8.215, 8.95]]}}, "run_times": ["melt and quench on the learned potential PET-MAD-S 1.6 (with VASP's single points, to correct its pressure), 6 runs (98 to 103 atoms): 4,845 to 5,221 s each on 4 vCPUs (AMD EPYC).", "r²SCAN+rVV10 relaxation in VASP, 6 runs (98 to 103 atoms): 314 to 1,509 s each on 16 vCPUs (AMD EPYC, Intel Xeon).", "r²SCAN response to a field in VASP, 4 runs (98 to 103 atoms): 838 to 1,613 s each on 16 vCPUs (AMD EPYC, Intel Xeon).", "r²SCAN+rVV10 force constants in VASP, 4 runs (98 to 103 atoms): 427 to 774 s each on 16 vCPUs (AMD EPYC).", "r²SCAN+rVV10 elastic constants in VASP, 6 runs (98 to 103 atoms): 950 to 1,367 s each on 16 vCPUs (AMD EPYC, Intel Xeon).", "HSE06 levels in VASP, 4 runs (98 to 103 atoms): 111 to 222 s each on 16 vCPUs (AMD EPYC, Intel Xeon).", "r²SCAN optical spectrum in VASP, 4 runs (98 to 103 atoms): 619 to 813 s each on 16 vCPUs (AMD EPYC)."]}